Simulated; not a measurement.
{"series": "A molecule breaks one of a surface atom's bonds (the etchant: HF; the surface: α-quartz SiO₂(0001) with 9.7 F per nm²; the site: 1; the bond: to *O (a back bond); the atom's end groups: F₃; the atom's bonds to the solid: 1; the earlier steps: 1 × HF)", "what_changes": "the proton's relay", "about": "These values are gathered from the members' own records, and the series may have further members that aren't given here. A pair of members is compared in the methods that have both. The methods disagree on it if two put it in opposite orders, each by more than any stated margin, and it's otherwise too close to tell if one is within that margin. Signs are counted likewise. A percentage is null where the mean size is within the margin. Agreement between methods doesn't show that they're right.", "quantities": [{"quantity": "the barrier from the lowest earlier minimum on the surface to the saddle, in eV", "methods_and_checks": ["Plane-wave PAW DFT on slabs in VASP 6.6.1, with no zero-point terms. A learned potential proposed the structures, r²SCAN+rVV10 converged them, and any other method is a single point on those. Where 17 saddles from the same search were set against experiments, mostly for small molecules on silicon and metals, r²SCAN+rVV10's energy from the gas was off by 0.38 eV on average (70% of their mean size), and too low in 16. Against seven measured activation energies of eliminations from silanes, halodisilanes and germanes in the gas, r²SCAN+rVV10 with zero-point terms was off by 0.18 eV on average (8%), and missed our mark on the changes between like reactions (0.28 eV off, or about 100% of their mean size). On those molecules ωB97M-V (7%) and CCSD(T) (5%) met our marks. The highest step of one atom's removal didn't predict the measured activation energies of eight whole etches of Si and SiO₂, and missed our mark. Three of those, all by halogens or their atoms, had a stage for which no path to a stable product was found, and the other five were off by 0.8 eV on average (about 80%). These checks, and any counts of repeated searches, are from calculations in our DFT code, another code. The quickest 26 of 28 steps that were searched afresh in both codes had the same sort of outcome, though in one a search found only a part of the path. Their r²SCAN+rVV10 barriers and other energies differed by a mean 0.018 eV (under 2%), and by at most 0.05 eV but for two reaction energies (0.13 and 0.28 eV), whose searches probably found different products. The other 2 weren't compared. RPBE has no dispersion term, so can put a state that dispersion binds, as it does a large adsorbed molecule, far too high. The methods' agreement is therefore also counted without it. A value “on a cluster” is a hybrid's on the slab, corrected to the named method on a cluster that is cut from it, and so isn't independent of that hybrid's."], "members": [{"member": "HF", "note": "Its own record lists a doubt. Its path starts after some of the surface's atoms have changed their bonds, whose barrier wasn't calculated. ", "r²SCAN+rVV10": 1.29, "CCSD(T) on a cluster": 1.58, "HSE06-D3(BJ)": 1.49, "rev-vdW-DF2": 1.39, "RPBE": 2.05, "ωB97M-V on a cluster": 1.38}, {"member": "H₂O", "note": "Only a later part of the step has a saddle. Its path starts after some of the surface's atoms have changed their bonds, whose barrier wasn't calculated."}, {"member": "NH₃", "note": "Its own record lists a doubt.", "r²SCAN+rVV10": 0.71, "CCSD(T) on a cluster": 0.81, "HSE06-D3(BJ)": 0.79, "rev-vdW-DF2": 0.76, "RPBE": 1.18, "ωB97M-V on a cluster": 0.78}, {"member": "none", "note": "Its own record lists a doubt.", "r²SCAN+rVV10": 1.08, "CCSD(T) on a cluster": 1.35, "HSE06-D3(BJ)": 1.21, "rev-vdW-DF2": 1.04, "RPBE": 1.32, "ωB97M-V on a cluster": 1.21}], "agreement": {"margin": 0.03, "all methods but CCSD(T) on a cluster and RPBE and ωB97M-V on a cluster": {"on_each_member's_sign": {"agree": 3, "disagree": 0}, "on_each_pair's_order": {"agree": 3, "disagree": 0}}, "all methods": {"on_each_member's_sign": {"agree": 3, "disagree": 0}, "on_each_pair's_order": {"agree": 3, "disagree": 0}}, "HSE06-D3(BJ) against r²SCAN+rVV10": {"on_each_member's_sign": {"agree": 3, "disagree": 0}, "on_each_pair's_order": {"agree": 3, "disagree": 0}, "mean_difference": 0.137, "mean_absolute_difference_as_percent_of_the_mean_size": 13.3, "mean_absolute_difference_in_changes_between_members_as_percent_of_their_mean_size": 20.7}, "rev-vdW-DF2 against r²SCAN+rVV10": {"on_each_member's_sign": {"agree": 3, "disagree": 0}, "on_each_pair's_order": {"agree": 3, "disagree": 0}, "mean_difference": 0.0367, "mean_absolute_difference_as_percent_of_the_mean_size": 6.2, "mean_absolute_difference_in_changes_between_members_as_percent_of_their_mean_size": 24.1}, "CCSD(T) on a cluster against r²SCAN+rVV10": {"on_each_member's_sign": {"agree": 3, "disagree": 0}, "on_each_pair's_order": {"agree": 3, "disagree": 0}, "mean_difference": 0.22, "mean_absolute_difference_as_percent_of_the_mean_size": 21.4, "mean_absolute_difference_in_changes_between_members_as_percent_of_their_mean_size": 32.8}, "RPBE against r²SCAN+rVV10": {"on_each_member's_sign": {"agree": 3, "disagree": 0}, "on_each_pair's_order": {"agree": 3, "disagree": 0}, "mean_difference": 0.49, "mean_absolute_difference_as_percent_of_the_mean_size": 47.7, "mean_absolute_difference_in_changes_between_members_as_percent_of_their_mean_size": 89.7}, "ωB97M-V on a cluster against r²SCAN+rVV10": {"on_each_member's_sign": {"agree": 3, "disagree": 0}, "on_each_pair's_order": {"agree": 3, "disagree": 0}, "mean_difference": 0.0967, "mean_absolute_difference_as_percent_of_the_mean_size": 9.4, "mean_absolute_difference_in_changes_between_members_as_percent_of_their_mean_size": 10.3}}}, {"quantity": "the largest rise on the whole way from the reactants to the products, any desorption included, in eV", "methods_and_checks": ["Plane-wave PAW DFT on slabs in VASP 6.6.1, with no zero-point terms. A learned potential proposed the structures, r²SCAN+rVV10 converged them, and any other method is a single point on those. Where 17 saddles from the same search were set against experiments, mostly for small molecules on silicon and metals, r²SCAN+rVV10's energy from the gas was off by 0.38 eV on average (70% of their mean size), and too low in 16. Against seven measured activation energies of eliminations from silanes, halodisilanes and germanes in the gas, r²SCAN+rVV10 with zero-point terms was off by 0.18 eV on average (8%), and missed our mark on the changes between like reactions (0.28 eV off, or about 100% of their mean size). On those molecules ωB97M-V (7%) and CCSD(T) (5%) met our marks. The highest step of one atom's removal didn't predict the measured activation energies of eight whole etches of Si and SiO₂, and missed our mark. Three of those, all by halogens or their atoms, had a stage for which no path to a stable product was found, and the other five were off by 0.8 eV on average (about 80%). These checks, and any counts of repeated searches, are from calculations in our DFT code, another code. The quickest 26 of 28 steps that were searched afresh in both codes had the same sort of outcome, though in one a search found only a part of the path. Their r²SCAN+rVV10 barriers and other energies differed by a mean 0.018 eV (under 2%), and by at most 0.05 eV but for two reaction energies (0.13 and 0.28 eV), whose searches probably found different products. The other 2 weren't compared. RPBE has no dispersion term, so can put a state that dispersion binds, as it does a large adsorbed molecule, far too high. The methods' agreement is therefore also counted without it. A value “on a cluster” is a hybrid's on the slab, corrected to the named method on a cluster that is cut from it, and so isn't independent of that hybrid's."], "members": [{"member": "HF", "note": "Its own record lists a doubt. Its path starts after some of the surface's atoms have changed their bonds, whose barrier wasn't calculated. ", "r²SCAN+rVV10": 1.29, "CCSD(T) on a cluster": 1.58, "HSE06-D3(BJ)": 1.49, "rev-vdW-DF2": 1.39, "RPBE": 2.05, "ωB97M-V on a cluster": 1.38}, {"member": "H₂O", "note": "Only a later part of the step has a saddle. Its path starts after some of the surface's atoms have changed their bonds, whose barrier wasn't calculated."}, {"member": "NH₃", "note": "Its own record lists a doubt. It includes the relay's own desorption.", "r²SCAN+rVV10": 1.33, "CCSD(T) on a cluster": 1.01, "HSE06-D3(BJ)": 1.13, "rev-vdW-DF2": 1.11, "RPBE": 1.18, "ωB97M-V on a cluster": 1.07}, {"member": "none", "note": "Its own record lists a doubt.", "r²SCAN+rVV10": 1.08, "CCSD(T) on a cluster": 1.35, "HSE06-D3(BJ)": 1.21, "rev-vdW-DF2": 1.04, "RPBE": 1.32, "ωB97M-V on a cluster": 1.21}], "agreement": {"margin": 0.03, "all methods but CCSD(T) on a cluster and RPBE and ωB97M-V on a cluster": {"on_each_member's_sign": {"agree": 3, "disagree": 0}, "on_each_pair's_order": {"agree": 1, "disagree": 2}}, "all methods": {"on_each_member's_sign": {"agree": 3, "disagree": 0}, "on_each_pair's_order": {"agree": 1, "disagree": 2}}, "HSE06-D3(BJ) against r²SCAN+rVV10": {"on_each_member's_sign": {"agree": 3, "disagree": 0}, "on_each_pair's_order": {"agree": 1, "disagree": 2}, "mean_difference": 0.0433, "mean_absolute_difference_as_percent_of_the_mean_size": 14.3, "mean_absolute_difference_in_changes_between_members_as_percent_of_their_mean_size": 160.0}, "rev-vdW-DF2 against r²SCAN+rVV10": {"on_each_member's_sign": {"agree": 3, "disagree": 0}, "on_each_pair's_order": {"agree": 2, "disagree": 1}, "mean_difference": -0.0533, "mean_absolute_difference_as_percent_of_the_mean_size": 9.7, "mean_absolute_difference_in_changes_between_members_as_percent_of_their_mean_size": 128.0}, "CCSD(T) on a cluster against r²SCAN+rVV10": {"on_each_member's_sign": {"agree": 3, "disagree": 0}, "on_each_pair's_order": {"agree": 1, "disagree": 2}, "mean_difference": 0.08, "mean_absolute_difference_as_percent_of_the_mean_size": 23.8, "mean_absolute_difference_in_changes_between_members_as_percent_of_their_mean_size": 244.0}, "RPBE against r²SCAN+rVV10": {"on_each_member's_sign": {"agree": 3, "disagree": 0}, "on_each_pair's_order": {"agree": 1, "disagree": 2}, "mean_difference": 0.283, "mean_absolute_difference_as_percent_of_the_mean_size": 31.1, "mean_absolute_difference_in_changes_between_members_as_percent_of_their_mean_size": 364.0}, "ωB97M-V on a cluster against r²SCAN+rVV10": {"on_each_member's_sign": {"agree": 3, "disagree": 0}, "on_each_pair's_order": {"agree": 1, "disagree": 2}, "mean_difference": -0.0133, "mean_absolute_difference_as_percent_of_the_mean_size": 13.0, "mean_absolute_difference_in_changes_between_members_as_percent_of_their_mean_size": 156.0}}}, {"quantity": "the saddle's energy from the gas, in eV", "methods_and_checks": ["Plane-wave PAW DFT on slabs in VASP 6.6.1, with no zero-point terms. A learned potential proposed the structures, r²SCAN+rVV10 converged them, and any other method is a single point on those. Where 17 saddles from the same search were set against experiments, mostly for small molecules on silicon and metals, r²SCAN+rVV10's energy from the gas was off by 0.38 eV on average (70% of their mean size), and too low in 16. Against seven measured activation energies of eliminations from silanes, halodisilanes and germanes in the gas, r²SCAN+rVV10 with zero-point terms was off by 0.18 eV on average (8%), and missed our mark on the changes between like reactions (0.28 eV off, or about 100% of their mean size). On those molecules ωB97M-V (7%) and CCSD(T) (5%) met our marks. The highest step of one atom's removal didn't predict the measured activation energies of eight whole etches of Si and SiO₂, and missed our mark. Three of those, all by halogens or their atoms, had a stage for which no path to a stable product was found, and the other five were off by 0.8 eV on average (about 80%). These checks, and any counts of repeated searches, are from calculations in our DFT code, another code. The quickest 26 of 28 steps that were searched afresh in both codes had the same sort of outcome, though in one a search found only a part of the path. Their r²SCAN+rVV10 barriers and other energies differed by a mean 0.018 eV (under 2%), and by at most 0.05 eV but for two reaction energies (0.13 and 0.28 eV), whose searches probably found different products. The other 2 weren't compared. RPBE has no dispersion term, so can put a state that dispersion binds, as it does a large adsorbed molecule, far too high. The methods' agreement is therefore also counted without it. A value “on a cluster” is a hybrid's on the slab, corrected to the named method on a cluster that is cut from it, and so isn't independent of that hybrid's."], "members": [{"member": "HF", "note": "Its own record lists a doubt. Its path starts after some of the surface's atoms have changed their bonds, whose barrier wasn't calculated. ", "r²SCAN+rVV10": 0.6, "CCSD(T) on a cluster": 1.07, "HSE06-D3(BJ)": 0.94, "rev-vdW-DF2": 0.84, "RPBE": 1.9, "ωB97M-V on a cluster": 0.85}, {"member": "H₂O", "note": "Only a later part of the step has a saddle. Its path starts after some of the surface's atoms have changed their bonds, whose barrier wasn't calculated."}, {"member": "NH₃", "note": "Its own record lists a doubt.", "r²SCAN+rVV10": -0.52, "CCSD(T) on a cluster": -0.04, "HSE06-D3(BJ)": -0.19, "rev-vdW-DF2": -0.31, "RPBE": 0.77, "ωB97M-V on a cluster": -0.21}, {"member": "none", "note": "Its own record lists a doubt.", "r²SCAN+rVV10": 0.76, "CCSD(T) on a cluster": 1.12, "HSE06-D3(BJ)": 0.97, "rev-vdW-DF2": 0.8, "RPBE": 1.31, "ωB97M-V on a cluster": 0.98}], "agreement": {"margin": 0.03, "all methods but CCSD(T) on a cluster and RPBE and ωB97M-V on a cluster": {"on_each_member's_sign": {"agree": 3, "disagree": 0}, "on_each_pair's_order": {"agree": 2, "disagree": 1}}, "all methods": {"on_each_member's_sign": {"agree": 2, "disagree": 1}, "on_each_pair's_order": {"agree": 2, "disagree": 1}}, "HSE06-D3(BJ) against r²SCAN+rVV10": {"on_each_member's_sign": {"agree": 3, "disagree": 0}, "on_each_pair's_order": {"agree": 2, "disagree": 0, "too_close_to_tell": 1}, "mean_difference": 0.293, "mean_absolute_difference_as_percent_of_the_mean_size": 46.8, "mean_absolute_difference_in_changes_between_members_as_percent_of_their_mean_size": 10.2}, "rev-vdW-DF2 against r²SCAN+rVV10": {"on_each_member's_sign": {"agree": 3, "disagree": 0}, "on_each_pair's_order": {"agree": 2, "disagree": 1}, "mean_difference": 0.163, "mean_absolute_difference_as_percent_of_the_mean_size": 26.1, "mean_absolute_difference_in_changes_between_members_as_percent_of_their_mean_size": 15.6}, "CCSD(T) on a cluster against r²SCAN+rVV10": {"on_each_member's_sign": {"agree": 3, "disagree": 0}, "on_each_pair's_order": {"agree": 3, "disagree": 0}, "mean_difference": 0.437, "mean_absolute_difference_as_percent_of_the_mean_size": 69.7, "mean_absolute_difference_in_changes_between_members_as_percent_of_their_mean_size": 9.4}, "RPBE against r²SCAN+rVV10": {"on_each_member's_sign": {"agree": 2, "disagree": 1}, "on_each_pair's_order": {"agree": 2, "disagree": 1}, "mean_difference": 1.05, "mean_absolute_difference_as_percent_of_the_mean_size": 167.0, "mean_absolute_difference_in_changes_between_members_as_percent_of_their_mean_size": 58.6}, "ωB97M-V on a cluster against r²SCAN+rVV10": {"on_each_member's_sign": {"agree": 3, "disagree": 0}, "on_each_pair's_order": {"agree": 3, "disagree": 0}, "mean_difference": 0.26, "mean_absolute_difference_as_percent_of_the_mean_size": 41.5, "mean_absolute_difference_in_changes_between_members_as_percent_of_their_mean_size": 7.0}}}, {"quantity": "the adsorption energy, in eV", "methods_and_checks": ["Plane-wave PAW DFT on slabs in VASP 6.6.1, with no zero-point terms. A learned potential proposed the structures, r²SCAN+rVV10 converged them, and any other method is a single point on those. Where 17 saddles from the same search were set against experiments, mostly for small molecules on silicon and metals, r²SCAN+rVV10's energy from the gas was off by 0.38 eV on average (70% of their mean size), and too low in 16. Against seven measured activation energies of eliminations from silanes, halodisilanes and germanes in the gas, r²SCAN+rVV10 with zero-point terms was off by 0.18 eV on average (8%), and missed our mark on the changes between like reactions (0.28 eV off, or about 100% of their mean size). On those molecules ωB97M-V (7%) and CCSD(T) (5%) met our marks. The highest step of one atom's removal didn't predict the measured activation energies of eight whole etches of Si and SiO₂, and missed our mark. Three of those, all by halogens or their atoms, had a stage for which no path to a stable product was found, and the other five were off by 0.8 eV on average (about 80%). These checks, and any counts of repeated searches, are from calculations in our DFT code, another code. The quickest 26 of 28 steps that were searched afresh in both codes had the same sort of outcome, though in one a search found only a part of the path. Their r²SCAN+rVV10 barriers and other energies differed by a mean 0.018 eV (under 2%), and by at most 0.05 eV but for two reaction energies (0.13 and 0.28 eV), whose searches probably found different products. The other 2 weren't compared. RPBE has no dispersion term, so can put a state that dispersion binds, as it does a large adsorbed molecule, far too high. The methods' agreement is therefore also counted without it. A value “on a cluster” is a hybrid's on the slab, corrected to the named method on a cluster that is cut from it, and so isn't independent of that hybrid's."], "members": [{"member": "HF", "note": "Its own record lists a doubt. Its path starts after some of the surface's atoms have changed their bonds, whose barrier wasn't calculated.", "r²SCAN+rVV10": -0.69, "CCSD(T) on a cluster": -0.51, "HSE06-D3(BJ)": -0.55, "rev-vdW-DF2": -0.55, "RPBE": -0.15, "ωB97M-V on a cluster": -0.53}, {"member": "H₂O", "note": "Its own record lists a doubt. Its path starts with one bond already parted, for which no saddle was located. Its path starts after some of the surface's atoms have changed their bonds, whose barrier wasn't calculated.", "r²SCAN+rVV10": -0.85, "CCSD(T) on a cluster": -0.64, "HSE06-D3(BJ)": -0.72, "rev-vdW-DF2": -0.72, "RPBE": -0.27, "ωB97M-V on a cluster": -0.67}, {"member": "NH₃", "note": "Its own record lists a doubt.", "r²SCAN+rVV10": -0.94, "CCSD(T) on a cluster": -0.67, "HSE06-D3(BJ)": -0.79, "rev-vdW-DF2": -0.84, "RPBE": -0.41, "ωB97M-V on a cluster": -0.77}, {"member": "none", "note": "Its own record lists a doubt.", "r²SCAN+rVV10": -0.32, "CCSD(T) on a cluster": -0.23, "HSE06-D3(BJ)": -0.24, "rev-vdW-DF2": -0.24, "RPBE": -0.01, "ωB97M-V on a cluster": -0.24}], "agreement": {"margin": 0.03, "all methods but CCSD(T) on a cluster and RPBE and ωB97M-V on a cluster": {"on_each_member's_sign": {"agree": 4, "disagree": 0}, "on_each_pair's_order": {"agree": 6, "disagree": 0}}, "all methods": {"on_each_member's_sign": {"agree": 3, "disagree": 0, "too_close_to_tell": 1}, "on_each_pair's_order": {"agree": 5, "disagree": 0, "too_close_to_tell": 1}}, "HSE06-D3(BJ) against r²SCAN+rVV10": {"on_each_member's_sign": {"agree": 4, "disagree": 0}, "on_each_pair's_order": {"agree": 6, "disagree": 0}, "mean_difference": 0.125, "mean_absolute_difference_as_percent_of_the_mean_size": 17.9, "mean_absolute_difference_in_changes_between_members_as_percent_of_their_mean_size": 10.9}, "rev-vdW-DF2 against r²SCAN+rVV10": {"on_each_member's_sign": {"agree": 4, "disagree": 0}, "on_each_pair's_order": {"agree": 6, "disagree": 0}, "mean_difference": 0.112, "mean_absolute_difference_as_percent_of_the_mean_size": 16.1, "mean_absolute_difference_in_changes_between_members_as_percent_of_their_mean_size": 10.4}, "CCSD(T) on a cluster against r²SCAN+rVV10": {"on_each_member's_sign": {"agree": 4, "disagree": 0}, "on_each_pair's_order": {"agree": 5, "disagree": 0, "too_close_to_tell": 1}, "mean_difference": 0.187, "mean_absolute_difference_as_percent_of_the_mean_size": 26.8, "mean_absolute_difference_in_changes_between_members_as_percent_of_their_mean_size": 28.2}, "RPBE against r²SCAN+rVV10": {"on_each_member's_sign": {"agree": 3, "disagree": 0, "too_close_to_tell": 1}, "on_each_pair's_order": {"agree": 6, "disagree": 0}, "mean_difference": 0.49, "mean_absolute_difference_as_percent_of_the_mean_size": 70.0, "mean_absolute_difference_in_changes_between_members_as_percent_of_their_mean_size": 40.6}, "ωB97M-V on a cluster against r²SCAN+rVV10": {"on_each_member's_sign": {"agree": 4, "disagree": 0}, "on_each_pair's_order": {"agree": 6, "disagree": 0}, "mean_difference": 0.147, "mean_absolute_difference_as_percent_of_the_mean_size": 21.1, "mean_absolute_difference_in_changes_between_members_as_percent_of_their_mean_size": 15.3}}}, {"quantity": "the reaction energy, in eV", "methods_and_checks": ["Plane-wave PAW DFT on slabs in VASP 6.6.1, with no zero-point terms. A learned potential proposed the structures, r²SCAN+rVV10 converged them, and any other method is a single point on those. Where 17 saddles from the same search were set against experiments, mostly for small molecules on silicon and metals, r²SCAN+rVV10's energy from the gas was off by 0.38 eV on average (70% of their mean size), and too low in 16. Against seven measured activation energies of eliminations from silanes, halodisilanes and germanes in the gas, r²SCAN+rVV10 with zero-point terms was off by 0.18 eV on average (8%), and missed our mark on the changes between like reactions (0.28 eV off, or about 100% of their mean size). On those molecules ωB97M-V (7%) and CCSD(T) (5%) met our marks. The highest step of one atom's removal didn't predict the measured activation energies of eight whole etches of Si and SiO₂, and missed our mark. Three of those, all by halogens or their atoms, had a stage for which no path to a stable product was found, and the other five were off by 0.8 eV on average (about 80%). These checks, and any counts of repeated searches, are from calculations in our DFT code, another code. The quickest 26 of 28 steps that were searched afresh in both codes had the same sort of outcome, though in one a search found only a part of the path. Their r²SCAN+rVV10 barriers and other energies differed by a mean 0.018 eV (under 2%), and by at most 0.05 eV but for two reaction energies (0.13 and 0.28 eV), whose searches probably found different products. The other 2 weren't compared. RPBE has no dispersion term, so can put a state that dispersion binds, as it does a large adsorbed molecule, far too high. The methods' agreement is therefore also counted without it. A value “on a cluster” is a hybrid's on the slab, corrected to the named method on a cluster that is cut from it, and so isn't independent of that hybrid's. A relay comes back unchanged, so it can't change this energy. Any differences here only show which forms of the surface and the product each case's search found."], "members": [{"member": "HF", "note": "Its own record lists a doubt. Its path starts after some of the surface's atoms have changed their bonds, whose barrier wasn't calculated.", "r²SCAN+rVV10": -0.09, "CCSD(T) on a cluster": -0.09, "HSE06-D3(BJ)": -0.09, "rev-vdW-DF2": -0.19, "RPBE": -0.73, "ωB97M-V on a cluster": -0.08}, {"member": "H₂O", "note": "Its own record lists a doubt. Its path starts after some of the surface's atoms have changed their bonds, whose barrier wasn't calculated.", "r²SCAN+rVV10": -0.09, "CCSD(T) on a cluster": -0.08, "HSE06-D3(BJ)": -0.08, "rev-vdW-DF2": -0.19, "RPBE": -0.72, "ωB97M-V on a cluster": -0.07}, {"member": "NH₃", "note": "Its own record lists a doubt.", "r²SCAN+rVV10": -0.09, "CCSD(T) on a cluster": -0.09, "HSE06-D3(BJ)": -0.09, "rev-vdW-DF2": -0.19, "RPBE": -0.73, "ωB97M-V on a cluster": -0.08}, {"member": "none", "note": "Its own record lists a doubt.", "r²SCAN+rVV10": -0.09, "CCSD(T) on a cluster": -0.11, "HSE06-D3(BJ)": -0.1, "rev-vdW-DF2": -0.19, "RPBE": -0.73, "ωB97M-V on a cluster": -0.11}], "agreement": {"margin": 0.03, "all methods but CCSD(T) on a cluster and RPBE and ωB97M-V on a cluster": {"on_each_member's_sign": {"agree": 4, "disagree": 0}, "on_each_pair's_order": {"agree": 0, "disagree": 0, "too_close_to_tell": 6}}, "all methods": {"on_each_member's_sign": {"agree": 4, "disagree": 0}, "on_each_pair's_order": {"agree": 0, "disagree": 0, "too_close_to_tell": 6}}, "HSE06-D3(BJ) against r²SCAN+rVV10": {"on_each_member's_sign": {"agree": 4, "disagree": 0}, "on_each_pair's_order": {"agree": 0, "disagree": 0, "too_close_to_tell": 6}, "mean_difference": 0.0, "mean_absolute_difference_as_percent_of_the_mean_size": 5.6, "mean_absolute_difference_in_changes_between_members_as_percent_of_their_mean_size": null}, "rev-vdW-DF2 against r²SCAN+rVV10": {"on_each_member's_sign": {"agree": 4, "disagree": 0}, "on_each_pair's_order": {"agree": 0, "disagree": 0, "too_close_to_tell": 6}, "mean_difference": -0.1, "mean_absolute_difference_as_percent_of_the_mean_size": 111.1, "mean_absolute_difference_in_changes_between_members_as_percent_of_their_mean_size": null}, "CCSD(T) on a cluster against r²SCAN+rVV10": {"on_each_member's_sign": {"agree": 4, "disagree": 0}, "on_each_pair's_order": {"agree": 0, "disagree": 0, "too_close_to_tell": 6}, "mean_difference": -0.0025, "mean_absolute_difference_as_percent_of_the_mean_size": 8.3, "mean_absolute_difference_in_changes_between_members_as_percent_of_their_mean_size": null}, "RPBE against r²SCAN+rVV10": {"on_each_member's_sign": {"agree": 4, "disagree": 0}, "on_each_pair's_order": {"agree": 0, "disagree": 0, "too_close_to_tell": 6}, "mean_difference": -0.637, "mean_absolute_difference_as_percent_of_the_mean_size": 708.3, "mean_absolute_difference_in_changes_between_members_as_percent_of_their_mean_size": null}, "ωB97M-V on a cluster against r²SCAN+rVV10": {"on_each_member's_sign": {"agree": 4, "disagree": 0}, "on_each_pair's_order": {"agree": 0, "disagree": 0, "too_close_to_tell": 6}, "mean_difference": 0.005, "mean_absolute_difference_as_percent_of_the_mean_size": 16.7, "mean_absolute_difference_in_changes_between_members_as_percent_of_their_mean_size": null}}}]}